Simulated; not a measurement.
{"formula": "Ba3Sc2WO9", "space_group": "P-3m1", "property": "shifts of the vibrations at Γ with pressure", "method": {"name": "harmonic modes at Γ, from force constants by perturbation theory in r²SCAN, in cells with 2% less and more volume, with the shape and atoms relaxed", "program": "The DFT code, with our own scripts for the modes and their slopes", "known_error": "In our tests on 14 insulators without moments, half of 62 measured slopes, all under 10 cm⁻¹ per GPa, were met within 0.4, and nine in ten within 1.1."}, "notes": ["A Grüneisen parameter is −d ln ν/d ln V, and a slope is that times the frequency over the bulk modulus, both at zero pressure and 0 K.", "In our tests, two codes' Grüneisen parameters differed by up to 0.15 for lines above 170 cm⁻¹, and mostly by up to 0.4 for those from 90 to 150, and none under 90 was compared. For a line near 90 cm⁻¹ that pressure softens fast, they were −5.9 and −4.4.", "Polar modes are taken at their transverse frequencies.", "The values leave out spin–orbit coupling.", "The remaining notes are on the crystal's structure and ground state.", "The gap in r²SCAN is typically 20 to 30% too narrow, by our tests."], "values": {"highest_mode_slope_cm-1_per_GPa": 6.6, "highest_mode_gruneisen_parameter": 1.15, "least_gruneisen_parameter_of_modes_from_50_cm-1": -0.1, "modes": [{"frequency_cm-1": 97, "symmetry": "A2u", "allowed_in": "infrared", "gruneisen_parameter": 2.6, "slope_cm-1_per_GPa": 1.8, "kinetic_energy_and_motion": "Ba 92%"}, {"frequency_cm-1": 99, "symmetry": "Eu", "allowed_in": "infrared", "gruneisen_parameter": 2.5, "slope_cm-1_per_GPa": 1.8, "kinetic_energy_and_motion": "Ba 88%"}, {"frequency_cm-1": 102, "symmetry": "A1g", "allowed_in": "Raman", "gruneisen_parameter": 2.4, "slope_cm-1_per_GPa": 1.7, "kinetic_energy_and_motion": "Ba 96%"}, {"frequency_cm-1": 104, "symmetry": "Eg", "allowed_in": "Raman", "gruneisen_parameter": 2.3, "slope_cm-1_per_GPa": 1.7, "kinetic_energy_and_motion": "Ba 97%"}, {"frequency_cm-1": 123, "symmetry": "Eu", "allowed_in": "infrared", "gruneisen_parameter": 3.5, "slope_cm-1_per_GPa": 3.0, "kinetic_energy_and_motion": "Ba 53%, O 24%, W 21%"}, {"frequency_cm-1": 126, "symmetry": "A2u", "allowed_in": "infrared", "gruneisen_parameter": 3.4, "slope_cm-1_per_GPa": 3.0, "kinetic_energy_and_motion": "Ba 51%, O 26%, W 19%"}, {"frequency_cm-1": 143, "symmetry": "A1u", "allowed_in": "neither Raman nor infrared", "gruneisen_parameter": -0.1, "slope_cm-1_per_GPa": -0.1, "kinetic_energy_and_motion": "O 100%"}, {"frequency_cm-1": 150, "symmetry": "Eu", "allowed_in": "infrared", "gruneisen_parameter": 2.4, "slope_cm-1_per_GPa": 2.5, "kinetic_energy_and_motion": "O 75%"}, {"frequency_cm-1": 155, "symmetry": "A2g", "allowed_in": "neither Raman nor infrared", "gruneisen_parameter": 1.0, "slope_cm-1_per_GPa": 1.1, "kinetic_energy_and_motion": "O 100%"}, {"frequency_cm-1": 156, "symmetry": "Eg", "allowed_in": "Raman", "gruneisen_parameter": 1.1, "slope_cm-1_per_GPa": 1.2, "kinetic_energy_and_motion": "O 96%"}, {"frequency_cm-1": 228, "symmetry": "Eu", "allowed_in": "infrared", "gruneisen_parameter": 1.62, "slope_cm-1_per_GPa": 2.6, "kinetic_energy_and_motion": "O 59%, Sc 38%"}, {"frequency_cm-1": 240, "symmetry": "A2u", "allowed_in": "infrared", "gruneisen_parameter": 2.32, "slope_cm-1_per_GPa": 3.9, "kinetic_energy_and_motion": "Sc 58%, W 20%, O 18%"}, {"frequency_cm-1": 246, "symmetry": "Eu", "allowed_in": "infrared", "gruneisen_parameter": 0.79, "slope_cm-1_per_GPa": 1.4, "kinetic_energy_and_motion": "O 83%"}, {"frequency_cm-1": 251, "symmetry": "A1u", "allowed_in": "neither Raman nor infrared", "gruneisen_parameter": 0.54, "slope_cm-1_per_GPa": 0.9, "kinetic_energy_and_motion": "O 100%"}, {"frequency_cm-1": 262, "symmetry": "A2u", "allowed_in": "infrared", "gruneisen_parameter": 0.86, "slope_cm-1_per_GPa": 1.6, "kinetic_energy_and_motion": "O 58%, W 22%, Sc 17%"}, {"frequency_cm-1": 288, "symmetry": "Eu", "allowed_in": "infrared", "gruneisen_parameter": 0.56, "slope_cm-1_per_GPa": 1.1, "kinetic_energy_and_motion": "O 62%, W 30%"}, {"frequency_cm-1": 332, "symmetry": "Eg", "allowed_in": "Raman", "gruneisen_parameter": 1.6, "slope_cm-1_per_GPa": 3.7, "kinetic_energy_and_motion": "Sc 94%; stretches Sc–O"}, {"frequency_cm-1": 349, "symmetry": "A1g", "allowed_in": "Raman", "gruneisen_parameter": 1.23, "slope_cm-1_per_GPa": 3.0, "kinetic_energy_and_motion": "Sc 86%"}, {"frequency_cm-1": 356, "symmetry": "Eu", "allowed_in": "infrared", "gruneisen_parameter": 0.45, "slope_cm-1_per_GPa": 1.1, "kinetic_energy_and_motion": "O 86%"}, {"frequency_cm-1": 414, "symmetry": "A2u", "allowed_in": "infrared", "gruneisen_parameter": 0.55, "slope_cm-1_per_GPa": 1.6, "kinetic_energy_and_motion": "O 89%"}, {"frequency_cm-1": 422, "symmetry": "Eg", "allowed_in": "Raman", "gruneisen_parameter": 0.46, "slope_cm-1_per_GPa": 1.4, "kinetic_energy_and_motion": "O 99%"}, {"frequency_cm-1": 448, "symmetry": "A1g", "allowed_in": "Raman", "gruneisen_parameter": 0.43, "slope_cm-1_per_GPa": 1.4, "kinetic_energy_and_motion": "O 90%"}, {"frequency_cm-1": 519, "symmetry": "Eu", "allowed_in": "infrared", "gruneisen_parameter": 2.05, "slope_cm-1_per_GPa": 7.4, "kinetic_energy_and_motion": "O 94%; stretches Sc–O"}, {"frequency_cm-1": 550, "symmetry": "Eu", "allowed_in": "infrared", "gruneisen_parameter": 1.64, "slope_cm-1_per_GPa": 6.3, "kinetic_energy_and_motion": "O 96%; stretches W–O and Sc–O"}, {"frequency_cm-1": 553, "symmetry": "A2u", "allowed_in": "infrared", "gruneisen_parameter": 1.54, "slope_cm-1_per_GPa": 6.0, "kinetic_energy_and_motion": "O 97%; stretches Sc–O and W–O"}, {"frequency_cm-1": 572, "symmetry": "Eg", "allowed_in": "Raman", "gruneisen_parameter": 1.72, "slope_cm-1_per_GPa": 6.9, "kinetic_energy_and_motion": "O 98%; stretches W–O and Sc–O"}, {"frequency_cm-1": 771, "symmetry": "A2u", "allowed_in": "infrared", "gruneisen_parameter": 1.13, "slope_cm-1_per_GPa": 6.1, "kinetic_energy_and_motion": "O 94%; stretches Sc–O"}, {"frequency_cm-1": 816, "symmetry": "A1g", "allowed_in": "Raman", "gruneisen_parameter": 1.15, "slope_cm-1_per_GPa": 6.6, "kinetic_energy_and_motion": "O 99%; stretches W–O and Sc–O"}], "bulk_modulus_GPa": 143, "percent_change_of_axes_for_1_percent_of_volume": {"a": 0.33, "c": 0.33}}, "structure": {"cell": {"a": 5.823, "c": 7.149}, "sites": [["Ba", "1a", 0, 0, 0], ["Ba", "2d", "1/3", "2/3", 0.3243], ["Sc", "2d", "1/3", "2/3", 0.8431], ["W", "1b", 0, 0, 0.5], ["O", "3e", 0.5, 0, 0], ["O", "6i", 0.157, 0.843, 0.6546]], "relaxed_in": "r²SCAN", "starting_structure": "a calculated one, made by putting other elements into a structure from the Materials Project or the Crystallography Open Database and relaxing it with the learned potential PET-OMat"}, "ground_state": {"method": "r²SCAN", "program": "dft", "energy_above_hull_meV_per_atom": 0, "magnetic_order": "none"}, "notes_on_the_results": {"notes": ["A separate calculation of its harmonic spectrum, by frozen waves, found no imaginary mode at its own wavevectors."]}, "run_times": {"this_property": ["r²SCAN relaxation in a fixed cell, 5 runs (15 atoms, 243 k-points): from 10 s (3 steps) to 18 s (5 steps) on 16 vCPUs (AMD EPYC), summing to 64 s.", "r²SCAN DFPT Γ-point phonons with their ground state, 3 runs (15 atoms, 100 k-points): 40 to 50 s each on 16 vCPUs (Intel Xeon), summing to 2.2 min.", "Together these used 52 vCPU-minutes."]}}